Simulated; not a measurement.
{"formula": "Cs3GaGe2O7", "space_group": "C2/c", "property": "spin–orbit splittings at the band edges", "method": {"name": "r²SCAN with spin–orbit coupling", "program": "dft", "known_error": "In our tests on 11 semiconductors with no atom heavier than tellurium, r²SCAN's split-off energies were typically 5% under the measured ones (in Carrier and Wei, arXiv:cond-mat/0403409), while its gaps are usually too narrow, and its spin splittings have had only one test against measurement (Sakano et al., arXiv:1205.3005)."}, "notes": ["The bands, and so the gap, were made self-consistent with spin–orbit coupling, with no atom moved.", "The crystal has an inversion, which with time reversal keeps every level twofold, so no band's spins are split.", "The remaining notes are on the crystal's structure and ground state.", "The gap in r²SCAN is typically 20 to 30% too narrow, by our tests."], "structure": {"cell": {"a": 9.712, "b": 17.292, "c": 7.687, "beta": 126.59}, "sites": [["Cs", "4e", 0, 0.0119, 0.25], ["Cs", "8f", 0.212, 0.1954, 0.7309], ["Ga", "4e", 0, 0.4411, 0.25], ["Ge", "8f", 0.1646, 0.4005, 0.7409], ["O", "4e", 0, 0.6416, 0.25], ["O", "8f", 0.1086, 0.3745, 0.4833], ["O", "8f", 0.1402, 0.1364, 0.0553], ["O", "8f", 0.1646, 0.4974, 0.2596]], "relaxed_in": "r²SCAN", "starting_structure": "a guess, made by putting other elements into another crystal's structure, and relaxing or resizing it with learned potentials"}, "values": {"r²SCAN_gap_without_the_coupling_eV": 3.95, "r²SCAN_gap_with_the_coupling_eV": 3.95, "valence_top_at": "Γ", "conduction_bottom_at": "Γ", "valence_spin_splitting_meV": 0, "valence_spin_splitting_coefficient_α_eV_Å": 0, "conduction_spin_splitting_meV": 0, "conduction_spin_splitting_coefficient_α_eV_Å": 0}, "ground_state": {"method": "r²SCAN", "program": "dft", "energy_above_hull_meV_per_atom": 0, "magnetic_order": "none"}, "notes_on_the_results": {"notes": ["Without the coupling, neither edge is a threefold level that lies clear of the other bands, so no split-off energy is given."]}, "run_times": {"this_property": ["r²SCAN+SOC single point with band energies (26 atoms, 3×3×3 k-mesh, with a search for the band edges over many further k-points): 50 s on 16 vCPUs (Intel Xeon)."]}}